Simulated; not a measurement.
{"formula": "BaCaTe2", "space_group": "R-3m", "property": "band gap under pressure", "method": {"name": "r²SCAN+rVV10, from cells of slightly less and more volume with the shape and atoms relaxed, at 0 K", "program": "dft", "known_error": "In our tests of r²SCAN on nine mostly stiff crystals without moments, the gap's dE/d ln V was on average 1.0 eV from the measured one and its dE/dP 7 meV per GPa, though a soft crystal's error per GPa can be many times that."}, "notes": ["The slopes leave out spin–orbit coupling, which can change them.", "The remaining notes are on the crystal's structure and ground state.", "The gap in r²SCAN+rVV10 is typically 20 to 30% too narrow, by our tests.", "With spin–orbit coupling a gap in r²SCAN+rVV10 is usually too narrow, so it needn't be nearer the real one than the gap without."], "values": {"gap_slope_with_pressure_meV_per_GPa": -67.3, "gap_slope_with_log_volume_eV": 2.46, "least_direct_gap_slope_with_log_volume_eV": 1.8, "hydrostatic_bulk_modulus_GPa": 36.6}, "structure": {"cell": {"a": 4.718, "c": 23.214}, "sites": [["Ba", "3a", 0, 0, 0], ["Ca", "3b", 0, 0, 0.5], ["Te", "6c", 0, 0, 0.2415]], "relaxed_in": "r²SCAN+rVV10", "starting_structure": "a calculated one from the Alexandria database"}, "ground_state": {"method": "r²SCAN+rVV10", "program": "dft", "energy_above_hull_meV_per_atom": 25, "band_gap_eV": 1.77, "band_gap_with_spin_orbit_eV": 1.52, "magnetic_order": "none"}, "notes_on_the_results": {"notes": ["With 2% less and more volume (steps of 0.02 in ln V), and the shape and atoms relaxed, the pressure changes by +0.76 and −0.70 GPa, which is a bulk modulus of 36.6 GPa. Each 1% of volume changes a by 0.35% and c by 0.31%.", "The r²SCAN+rVV10 gap changes by −50 meV when squeezed and by +48 meV when stretched, so dE/d ln V is 2.46 eV and dE/dP is −67.3 meV per GPa.", "The least direct gap changes by −37 meV when squeezed and by +35 meV when stretched, so its dE/d ln V is 1.80 eV and its dE/dP is −49.3 meV per GPa."]}, "run_times": {"this_property": ["r²SCAN+rVV10 relaxation in a fixed cell, 5 runs (4 atoms, 256 k-points): from 9 s (1 step) to 11 s (2 steps) on 4 vCPUs (AMD EPYC), summing to 52 s.", "r²SCAN+rVV10 single point with band energies, 3 runs (4 atoms, 64 k-points, bands at 26 k-points): 7 s each on 4 vCPUs (AMD EPYC), summing to 21 s.", "Together these used 4.9 vCPU-minutes."]}}